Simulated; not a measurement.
{"formula": "Sr2CaAlGe2", "space_group": "Ibam", "property": "plasma frequency and Fermi velocity", "method": {"name": "r²SCAN", "program": "The DFT code and BoltzTraP2 26.3.1", "known_error": "In our tests on 28 metals, its plasma frequencies missed the measured ones by 13% in the median and were mostly too high, most of all in the magnets Fe and FeSn, at 1.7 and 2.6 times the measured."}, "notes": ["BoltzTraP2 interpolated the bands from 2226 irreducible k-points. The sums over the Fermi surface are at 300 K, without spin–orbit coupling. The plasma frequency is Drude's, unscreened. All electrons are taken to have one mean free path λ, which isn't calculated. Correlations that make electrons heavier are left out.", "These are the figures of the magnetic order that is given, and can change much with that order."], "caution": "The crystal's structure or ground state is in some doubt; see the notes after the results.", "values": {"plasma_frequency_eV": 1.88, "rms_fermi_velocity_1e5_m_per_s": 3.3, "resistivity_times_mean_free_path_1e-16_ohm_m2": 49.2, "lowest_plasma_frequency_eV": 1.5, "highest_plasma_frequency_eV": 2.17, "resistivity_times_mean_free_path_along_best_axis_1e-16_ohm_m2": 37.7, "resistivity_times_mean_free_path_along_worst_axis_1e-16_ohm_m2": 74.5, "spin_polarisation_of_current_percent": 31}, "structure": {"cell": {"a": 7.535, "b": 13.826, "c": 6.696}, "sites": [["Sr", "8j", 0.1745, 0.3179, 0], ["Ca", "4a", 0, 0, 0.25], ["Al", "4b", 0.5, 0, 0.25], ["Ge", "8j", 0.2118, 0.5926, 0]], "relaxed_in": "r²SCAN", "starting_structure": "a calculated one from the Alexandria database"}, "ground_state": {"method": "r²SCAN", "program": "dft", "energy_above_hull_meV_per_atom": 117, "magnetic_order": "ferromagnetic", "kind_of_order_is_decided_in_this_method": false}, "notes_on_the_results": {"notes": ["The plasma frequency is 2.17 eV along a, 1.92 along c and 1.50 along b, with a root mean square of 1.88.", "The resistivity times λ is 37.7 × 10⁻¹⁶ Ω m² along a, 47.5 along c and 74.5 along b, with a harmonic mean of 49.2.", "The mean plasma frequency is 1.52 eV for the majority spin and 1.10 eV for the minority spin, which add in squares. In these sums the two spins have 0.23 and 0.14 states per eV and atom, with root-mean-square velocities of 3.37 and 3.16 × 10⁵ m/s. With one relaxation time, the current's spin polarisation is 31%, in favour of the majority spin.", "The remaining notes are on the crystal's structure and ground state.", "The magnetic order is undecided, since a rougher run with opposed spins, which are slight within the atomic spheres, ended near or below parallel spins and wasn't followed up. DFT often gives a metal weak moments that the real one lacks, so this one's may not be real."]}, "run_times": {"this_property": ["r²SCAN single point with band energies, 10 runs (12 atoms, 256 k-points, spin-polarised): from 25 s (bands at 48 k-points) to 81 s (bands at 1,113 k-points) on 16 vCPUs (AMD EPYC), summing to 9.9 min.", "BoltzTraP2, band interpolation and Boltzmann transport, 5 runs (12 atoms): from 3 s (7 bands, 48 irreducible k-points) to 36 s (8 bands, 2,226 irreducible k-points) on 4 vCPUs (AMD EPYC), summing to 52 s.", "Together these used 2.7 vCPU-hours."]}}